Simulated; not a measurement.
{"formula": "Er2Mg3Ru", "space_group": "P4/mmm", "property": "relaxed structure and formation energy", "method": {"name": "r²SCAN", "program": "our DFT code", "known_error": "On compounds of trivalent lanthanides with 4f in the core in our tests, it missed measured volumes by 1.5% and five formation enthalpies by 0.1 eV per atom on average. Its competing phases and elements may have used one too. Put on one zero, their energies agreed within 0.13 meV per atom in nine of ten, but about one magnetic run in fifty ended in another state."}, "notes": ["A learned potential took the relaxation's first steps, and DFT finished it. No distortion of lower symmetry was looked for, except any that an order of spins or orbitals brings, so the crystal may be unstable against one.", "The hull is built from a list of measured and predicted phases of these elements, in the same method. Most of those were relaxed by a learned potential and then loosely by DFT, which in a few left the potential's cell as it was.", "The states at the Fermi level are averaged over about 0.1 eV.", "A label such as Mg1 counts that element's sites, in the structure's order.", "Our list of phases has no other structure of this formula, so none was compared.", "Er is calculated as trivalent, with its 4f electrons held in the core, so their moment and levels are left out. Its PAW file is pslibrary's, regenerated with an added f projector that was set by agreement with VASP.", "Holding 4f in the core leaves false steps in formation energy from one lanthanide to the next. The energy above the hull mostly cancels these steps. A frozen 4f shell overstates the lanthanides' contraction. In our r²SCAN tests against measured cells, insulators' volumes were typically 2% too large with Pr or Nd and 1 to 2% too small with Dy to Tm, against 0.5% too large with Y, La or Lu."], "values": {"formation_energy_eV_per_atom": -0.266, "energy_above_hull_meV_per_atom": 0, "band_gap_eV": 0.0, "states_at_fermi_level_per_eV_per_atom": 0.41, "unenhanced_sommerfeld_coefficient_mJ_per_K2_per_mol_of_atoms": 0.97, "density_g_per_cm3": 6.11, "volume_Å3_per_atom": 23.04, "magnetic_order_without_4f_moments": "none", "dimensions_of_bonding": 3, "is_polar": false, "nearest_neighbours_Å": {"Er–Ru": 2.88, "Mg–Mg": 3.1}, "neighbours": {"Er": "4 Ru at 2.88 Å, 5 Er (1 at 3.25 and 4 at 3.36 Å) and 4 Mg at 3.46 Å", "Mg1": "12 Mg (8 at 3.10 and 4 at 3.36 Å) [cuboctahedron]", "Mg2": "8 Mg (4 at 3.10 and 4 at 3.36 Å) and 4 Er at 3.46 Å [cuboctahedron]", "Ru": "8 Er at 2.88 Å and 4 Ru at 3.36 Å"}, "lowest_mixture_of_other_formulas": [{"formula": "Er2Mg2Ru", "space_group": "I4/mmm", "share_of_atoms": 0.833, "formation_energy_eV_per_atom": -0.314, "structure_is_from": "the Materials Project"}, {"formula": "Mg", "share_of_atoms": 0.167}], "energy_above_that_mixture_meV_per_atom": -4}, "structure": {"cell": {"a": 3.357, "c": 12.263}, "sites": [["Er", "2g", 0, 0, 0.3675], ["Mg", "1a", 0, 0, 0], ["Mg", "2h", 0.5, 0.5, 0.1627], ["Ru", "1d", 0.5, 0.5, 0.5]], "relaxed_in": "r²SCAN", "before_relaxation": {"source": "a calculated one from the Materials Project", "space_group": "P4/mmm", "cell": {"a": 3.358, "c": 12.497}, "sites": [["Er", "2g", 0, 0, 0.3681], ["Mg", "1a", 0, 0, 0], ["Mg", "2h", 0.5, 0.5, 0.1648], ["Ru", "1d", 0.5, 0.5, 0.5]]}}, "notes_on_the_results": {"notes": ["The formation energy is relative to hcp Er (taken without spin, though weak 5d moments would lower it by about 20 meV per atom), hcp Mg and hcp Ru.", "The relaxed crystal is itself among the listed phases, one from the Materials Project, and the Materials Project or the COD lists a sample in its space group.", "No lower state came from starting with parallel or opposed spins."]}, "run_times": {"relaxation_and_ground_state": ["The learned potential PET-OMat, first guess at the structure, which DFT may not use (6 atoms): 10 s on 4 vCPUs (Intel Xeon).", "Our DFT code, r²SCAN single point, 10 runs: from 8 s (6 atoms, 64 k-points, spin-polarised) to 31 s (12 atoms, 128 k-points, spin-polarised, light settings) on 4 vCPUs (AMD EPYC), summing to 2.8 min.", "Our DFT code, r²SCAN relaxation (6 atoms, 256 k-points, 4 steps): 14 s on 4 vCPUs (AMD EPYC).", "Our DFT code, r²SCAN relaxation (6 atoms, 676 k-points, 5 steps): 10 s on 16 vCPUs (AMD EPYC).", "Our DFT code, r²SCAN single point with band energies (6 atoms, 324 k-points, bands at 175 k-points): 15 s on 4 vCPUs (AMD EPYC).", "Together these used 16 vCPU-minutes."]}}